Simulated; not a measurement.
{"formula": "MgGeB2O6", "space_group": "C2/c", "property": "relaxed structure and formation energy", "method": {"name": "r²SCAN", "program": "dft", "known_error": "On oxides and halides in our tests, it missed measured formation enthalpies by 0.07 eV per atom and volumes by 1% on average. Its competing phases and elements may have used any of our builds. Put on one zero, their energies agreed within 0.13 meV per atom in nine of ten, but about one magnetic run in fifty ended in another state."}, "notes": ["A learned potential took the relaxation's first steps, and DFT finished it. No distortion of lower symmetry was looked for, except any that an order of spins or orbitals brings, so the crystal may be unstable against one.", "The hull is built from a list of measured and predicted phases of these elements, in the same method. Most of those were relaxed by a learned potential and then loosely by DFT, which in a few left the potential's cell as it was.", "A label such as O1 counts that element's sites, in the structure's order.", "The gap in r²SCAN is typically 20 to 30% too narrow, by our tests."], "values": {"formation_energy_eV_per_atom": -2.393, "energy_above_hull_meV_per_atom": 88, "cohesive_energy_eV_per_atom": 5.89, "band_gap_eV": 4.42, "gap_is_direct": false, "least_direct_gap_eV": 4.94, "density_g_per_cm3": 4.09, "volume_Å3_per_atom": 8.7, "magnetic_order": "none", "dimensions_of_bonding": 3, "is_polar": false, "nearest_neighbours_Å": {"B–O": 1.44, "Ge–O": 1.79, "Mg–O": 1.98}, "neighbours": {"Mg": "6 O (2 at 1.98, 2 at 2.02 and 2 at 2.12 Å) [MgO₆ octahedron, angles 77 to 99°]", "Ge": "6 O (2 at 1.79, 2 at 1.95 and 2 at 1.97 Å)", "B": "4 O at 1.44 to 1.58 Å", "O1": "1 B at 1.44 Å, 1 Ge at 1.79 Å and 1 Mg at 1.98 Å", "O2": "1 B at 1.45 Å, 1 Ge at 1.95 Å and 2 Mg at 2.02 and 2.12 Å", "O3": "2 B at 1.50 and 1.58 Å (133° apart) and 1 Ge at 1.97 Å"}, "shortest_distances_of_other_pairs_Å": {"Mg–Ge": 2.9, "Mg–Mg": 2.99}, "lowest_mixture_of_other_formulas": [{"formula": "MgB4O7", "space_group": "Pbca", "share_of_atoms": 0.4, "formation_energy_eV_per_atom": -2.694, "structure_is_from": "the Materials Project"}, {"formula": "GeO2", "space_group": "P4_2/mnm", "share_of_atoms": 0.3, "formation_energy_eV_per_atom": -1.818, "structure_is_from": "the Materials Project"}, {"formula": "Mg2B2O5", "space_group": "P2_1/c", "share_of_atoms": 0.3, "formation_energy_eV_per_atom": -2.85, "structure_is_from": "the Materials Project"}], "energy_above_that_mixture_meV_per_atom": 85}, "structure": {"cell": {"a": 9.247, "b": 8.187, "c": 5, "beta": 113.12}, "sites": [["Mg", "4e", 0, 0.1002, 0.25], ["Ge", "4e", 0, 0.7203, 0.25], ["B", "8f", 0.2068, 0.4199, 0.1703], ["O", "8f", 0.1107, 0.2769, 0.136], ["O", "8f", 0.1243, 0.1026, 0.6854], ["O", "8f", 0.1588, 0.4535, 0.8357]], "relaxed_in": "r²SCAN", "before_relaxation": {"source": "a calculated one from the Alexandria database", "space_group": "C2/c", "cell": {"a": 9.341, "b": 8.304, "c": 5.054, "beta": 113.04}, "sites": [["Mg", "4e", 0, 0.1005, 0.25], ["Ge", "4e", 0, 0.7194, 0.25], ["B", "8f", 0.2073, 0.42, 0.1713], ["O", "8f", 0.1107, 0.2778, 0.1354], ["O", "8f", 0.1244, 0.1026, 0.6839], ["O", "8f", 0.16, 0.4552, 0.8397]]}}, "notes_on_the_results": {"notes": ["Through its 6 O, Mg shares edges with 2 Mg and 3 Ge, and corners with 6 B. Through its 6 O, Ge shares edges with 3 Mg and 2 B, and corners with 4 B. Through its 4 O, B shares an edge with 1 Ge, and corners with 3 Mg, 2 Ge and 2 B (B–O–B 133°).", "The formation energy is relative to hcp Mg, diamond Ge, α-rhombohedral B and O₂ molecules.", "The crystal lies 88 meV per atom above another structure of this formula, one from Alexandria in space group R-3. That structure has a formation energy of −2.481 eV per atom and 8.7 Å³ per atom, and is listed with 10 atoms in its primitive cell. On its own mesh of k-points, that structure's gap is 5.4 eV in r²SCAN.", "No moments survive from a start with parallel spins.", "The band gap is indirect, from the zone-boundary point k = (1, 0, 0) to Γ. The least direct gap lies at a point near k = (0.12, 0, −0.04). Here k is in the reciprocal axes of the conventional cell."]}, "run_times": {"relaxation_and_ground_state": ["The learned potential PET-MAD, first guess at the structure, which DFT may not use (20 atoms): 14 s on 4 vCPUs (AMD EPYC).", "r²SCAN single point (20 atoms, 60 k-points, spin-polarised): 9 s on 4 vCPUs (AMD EPYC).", "r²SCAN single point (20 atoms, 245 k-points): 9 s on 16 vCPUs (AMD EPYC).", "r²SCAN relaxation (20 atoms, 60 k-points, 5 steps): 8 s on 16 vCPUs (AMD EPYC).", "r²SCAN single point with band energies (20 atoms, 60 k-points, bands at 90 k-points): 8 s on 16 vCPUs (AMD EPYC).", "r²SCAN single point with band energies, 2 runs (20 atoms, 60 k-points): 10 s (bands at 15 k-points) and 11 s (bands at 10 k-points) on 4 vCPUs (AMD EPYC).", "Together these used 9.6 vCPU-minutes."]}}